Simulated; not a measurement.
{"formula": "YB6", "space_group": "Pm-3m", "property": "relaxed structure and formation energy", "method": {"name": "r²SCAN", "program": "dft", "known_error": "On alloys and other crystals with few anions or none in our tests, it missed measured formation enthalpies by 0.05 eV per atom and volumes by 1.5% on average."}, "notes": ["A learned potential took the relaxation's first steps, and DFT finished it. No distortion of lower symmetry was looked for, except any that an order of spins or orbitals brings, so the crystal may be unstable against one.", "The hull is built from a list of measured and predicted phases of these elements, in the same method. Most of those were relaxed by a learned potential and then loosely by DFT, which in a few left the potential's cell as it was.", "In our tests the cohesive energies of 22 transition metals missed by 0.4 eV per atom on average, and a compound carries its elements' errors in proportion.", "The states at the Fermi level are averaged over about 0.1 eV.", "Our list of phases has no other structure of this formula, so none was compared."], "values": {"formation_energy_eV_per_atom": -0.463, "energy_above_hull_meV_per_atom": 13, "cohesive_energy_eV_per_atom": 6.36, "band_gap_eV": 0.0, "states_at_fermi_level_per_eV_per_atom": 0.11, "unenhanced_sommerfeld_coefficient_mJ_per_K2_per_mol_of_atoms": 0.27, "density_g_per_cm3": 3.73, "volume_Å3_per_atom": 9.77, "magnetic_order": "none", "dimensions_of_bonding": 3, "is_polar": false, "nearest_neighbours_Å": {"B–B": 1.63, "Y–B": 3.0}, "neighbours": {"Y": "24 B at 3.00 Å", "B": "5 B (1 at 1.63 and 4 at 1.74 Å) and 4 Y at 3.00 Å"}, "lowest_mixture_of_other_formulas": [{"formula": "YB4", "space_group": "P4/mbm", "share_of_atoms": 0.536, "formation_energy_eV_per_atom": -0.66, "structure_is_from": "the Materials Project"}, {"formula": "YB12", "space_group": "Fm-3m", "share_of_atoms": 0.464, "formation_energy_eV_per_atom": -0.265, "structure_is_from": "the Materials Project"}], "energy_above_that_mixture_meV_per_atom": 13}, "measured": ["The measured bulk modulus is 165.9 GPa, at room temperature, by x-ray diffraction under pressure, on a single crystal (Gabáni et al., arXiv:1407.4583, 2014).", "The measured Debye temperature is 706 K, counting all atoms, not only the acoustic modes, from the low-temperature heat capacity, on a single crystal (Lortz et al., arXiv:cond-mat/0510572, 2005).", "The measured standard entropy is 13.5 J/(K·mol of atoms), at 300 K, from the heat capacity (Lortz et al., arXiv:cond-mat/0510572, 2005).", "The measured resistivity is 28.4 μΩ cm, with the residual resistivity subtracted, at 300 K, by a four-lead measurement, on a single crystal (Lortz et al., arXiv:cond-mat/0510572, 2005).", "The measured plasma energy is 5.2 eV, by optical spectroscopy, on a single crystal (quoted by Lortz et al., arXiv:cond-mat/0510572, 2005).", "The measured electron–phonon coupling is 1.01, by the Allen–Dynes form of McMillan's formula, from the heat capacity's jump, on a single crystal (Lortz et al., arXiv:cond-mat/0510572, 2005).", "The measured superconducting critical temperature is 7.15 K, from the heat capacity's jump, on a single crystal, though other samples reach up to 8.4 K (Lortz et al., arXiv:cond-mat/0510572, 2005).", "The measured Sommerfeld coefficient is 4.06 mJ/K² per mole of formula units, from 1.2 to 7.5 K, from the normal state's heat capacity, on a single crystal (Lortz et al., arXiv:cond-mat/0510572, 2005).", "Measured: Sommerfeld coefficient 0.57 mJ/(K²·mol of atoms) (cubic, single crystal, normal state, approximate, specific heat).", "Measured: Sommerfeld coefficient 0.42 mJ/(K²·mol of atoms) (approximate value).", "Measured: density 3.72 g/cm³ (cubic, theoretical density).", "Measured: density 3.7 g/cm³.", "Measured: density 3.71 g/cm³ (nominal MB6, borothermal reduction, pycnometry)."], "structure": {"cell": {"a": 4.089}, "sites": [["Y", "1a", 0, 0, 0], ["B", "6f", 0.1989, 0.5, 0.5]], "relaxed_in": "r²SCAN", "before_relaxation": {"source": "a calculated one from the Materials Project", "space_group": "Pm-3m", "cell": {"a": 4.09}, "sites": [["Y", "1a", 0, 0, 0], ["B", "6f", 0.1989, 0.5, 0.5]]}}, "notes_on_the_results": {"notes": ["The formation energy is relative to hcp Y (ferromagnetic in r²SCAN, unlike the real metal; the moments lower it by about 40 meV per atom) and α-rhombohedral B.", "The relaxed crystal is itself among the listed phases, one from the Materials Project, and the Materials Project or the COD lists a sample in its space group.", "No moments survive from a start with parallel spins."]}, "run_times": {"relaxation_and_ground_state": ["r²SCAN single point, 4 runs (7 atoms): from 2 s (500 k-points, light settings) to 6 s (128 k-points, spin-polarised) on 4 vCPUs (AMD EPYC), summing to 17 s.", "r²SCAN relaxation (7 atoms, 9×9×9 k-mesh, 5 steps): 11 s on 4 vCPUs (AMD EPYC).", "r²SCAN single point with band energies (7 atoms, 686 k-points, bands at 140 k-points): 7 s on 4 vCPUs (AMD EPYC).", "Together these used 2.3 vCPU-minutes."]}}